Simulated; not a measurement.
{"formula": "SrClF", "space_group": "P4/nmm", "property": "the elastic constants, and the bulk, shear and Young's moduli", "method": {"name": "small strains, starting from the crystal as relaxed in MS2", "program": "VASP 6.6.1", "run_in": "MS2", "as_run": ["VASP strained the relaxed crystal, in MS2."], "in_general": "The cell is strained slightly along each independent direction, its atoms are relaxed, and the elastic constants are read from the stresses, in the ground state's own method and magnetic order. The moduli are Hill's means for a dense polycrystal at 0 K. They say how a perfect crystal gives at first, and nothing of when it yields or breaks. Our DFT code, VASP or ABINIT gives the forces and stresses, and our own scripts fit the constants to them. Outside our DFT code they also relax the atoms, and they correct VASP's stress for its cutoff."}, "notes": ["VASP strained the relaxed crystal, in MS2."], "values": {"bulk_modulus_in_GPa": 55, "shear_modulus_in_GPa": 27, "Young's_modulus_in_GPa": 70}, "structure": {"origin_choice": 2, "cell": {"a": 4.118, "c": 6.974}, "sites": [["Sr", "2c", 0.25, 0.25, 0.2008], ["Cl", "2c", 0.25, 0.25, 0.6448], ["F", "2a", 0.75, 0.25, 0]], "relaxed_in": "MS2", "starting_structure": "a measured one from the Crystallography Open Database"}, "notes_on_the_results": {"notes": ["Elastic constants in GPa (atoms relaxed under strains of about 1%, x along a and y in the plane of a and b): C₁₁ = 95.2, C₁₂ = 28.7, C₁₃ = 42.0, C₃₃ = 75.9, C₄₄ = 28.8, C₆₆ = 30.9.", "A polycrystal, by Hill's mean: bulk modulus 54.6 GPa, shear modulus 27.3 GPa, Young's modulus 70.2 GPa, Poisson's ratio 0.29."]}, "run_times": {"this_calculation": ["The learned potential PET-OMat, finite-difference Hessian to precondition DFT's relaxation, 4 runs (6 atoms): 9 to 12 s each on 4 vCPUs (AMD EPYC), summing to 45 s.", "VASP, MS2 relaxation in a fixed cell for the elastic constants, 2 runs (6 atoms, 150 k-points, 2 steps): 56 to 90 s each on 16 vCPUs.", "VASP, MS2 relaxation in a fixed cell for the elastic constants, 2 runs (6 atoms, 150 k-points, 2 steps): 2.0 to 2.6 min each on 4 vCPUs.", "Together these used 60 vCPU-minutes."]}}